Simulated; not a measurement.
{"formula": "Zn3Te2Se", "space_group": "Cc", "property": "point defect", "of": {"defect": "Ni on Zn's site", "site": ["Zn", "4a", 0.0044, 0.2396, 0.5187]}, "method": {"name": "HSE06 supercell at one k-point, with the atoms held where r²SCAN+rVV10 left them after a search in PBEsol, and corrected for its size", "program": "VASP 6.6.1, with our DFT code for the band gap and the permittivities, and pydefect 0.10.1 for the correction", "known_error": "Twelve levels of V to Ni in five semiconductors, none an oxide or halide, lay 0.2 eV too near the valence band on average and up to 0.75."}, "notes": ["Charges from +2 to −2 were calculated, in a supercell of 48 atoms whose images lie 11.1 Å apart. There, at one mean-value k-point, away from Γ, VASP relaxed 25 defect structures with PBEsol, and then, with r²SCAN+rVV10, the best at each charge that the defect held. A relaxation stops, often at its first step in the second functional, once it is predicted to gain under 4 meV more in the first or 8 meV in the second, and that gain is counted. One that runs out of steps may have up to 50 meV left. The size correction (after Kumagai and Oba) uses a static permittivity of 10.1 to 10.2 by axis. Of three sites it is on the one that is lowest at a charge of 0, by 0.08 and 0.21 eV in PBEsol. Its other charges were started only there, and on another site its levels may differ.", "Where Ni has a partly filled d or f shell, its levels are less sure, since its structures and spins come from semilocal functionals, and a hybrid too can misplace such a shell.", "An electron that might trap itself beside it wasn't sought. Only the nearest neighbours are listed, so longer bonds may be left out.", "The remaining notes are on the crystal's structure and ground state.", "The gap in r²SCAN+rVV10 is typically 20 to 30% too narrow, by our tests.", "With spin–orbit coupling a gap in r²SCAN+rVV10 is usually too narrow, so it needn't be nearer the real one than the gap without."], "structure": {"cell": {"a": 7.269, "b": 12.589, "c": 7.265, "beta": 109.43}, "sites": [["Zn", "4a", 0, 0.0751, 0], ["Zn", "4a", 0.0044, 0.2396, 0.5187], ["Zn", "4a", 0.0268, 0.4165, 0.0199], ["Te", "4a", 0.3847, 0.0846, 0.1374], ["Te", "4a", 0.3854, 0.253, 0.6371], ["Se", "4a", 0.3853, 0.42, 0.1382]], "relaxed_in": "r²SCAN+rVV10", "starting_structure": "a calculated one from the Alexandria database"}, "values": {"host_band_gap_eV": 2.23, "stable_charges": [0, -1], "transition_levels": [{"charges": "0/-1", "above_valence_band_eV": 1.24, "below_conduction_band_eV": 0.98}]}, "ground_state": {"method": "r²SCAN+rVV10", "program": "our DFT code", "energy_above_hull_meV_per_atom": 13, "magnetic_order": "none"}, "notes_on_the_results": {"notes": ["VASP then ran HSE06 on four of the defect's structures and on the perfect cell, with the atoms held. Those are the states that were stable in r²SCAN or might become so, with any other spin that lay lowest in PBEsol but that neither of the two could hold, and the hybrid hasn't tested any other charge. The valence-band top is the perfect cell's highest level, moved by r²SCAN's step from its k-point to the true top, and the gap of 2.2 eV is HSE06's by our DFT code. These values leave out spin–orbit coupling, which narrows the ground state's gap by 0.21 eV.", "As the Fermi level rises through the gap, the defect's charge goes from 0 to −1. (0/−1) lies 1.24 eV above the valence-band top and 0.98 eV below the conduction-band bottom. No positive state was found to be stable in the gap (though the crossing (+1/0) lies only 0.21 eV inside the valence band).", "Counting from the valence-band top, the study from r²SCAN+rVV10's energies, in the same gap, has (+1/0) at 0.02 eV; (0/−1) at 1.33 eV.", "At a charge of 0, with two unpaired electrons and 83% of the atoms' spin on one Ni, it has 1 Se at 2.38 Å and 3 Te at 2.55 to 2.58 Å, where Zn had 1 Se at 2.46 Å and 3 Te at 2.62 Å. At a charge of −1, with one unpaired electron and 96% of the atoms' spin on one Ni, it has 1 Se at 2.36 Å and 3 Te at 2.53 to 2.56 Å, where Zn had 1 Se at 2.46 Å and 3 Te at 2.62 Å."]}, "run_times": {"this_property": ["Our DFT code, r²SCAN single point, 2 runs (12 atoms): 22 s (5×5×5 k-mesh) and 29 s (36 k-points) on 4 vCPUs.", "Our DFT code, r²SCAN single point with band energies, 2 runs (12 atoms, 36 k-points): 11 s (bands at 83 k-points) and 11 s (bands at 19 k-points) on 16 vCPUs (AMD EPYC).", "Our DFT code, r²SCAN single point with band energies (12 atoms, 4×4×4 k-mesh, bands at 4 k-points): 25 s on 4 vCPUs (AMD EPYC).", "Our DFT code, HSE06 single point with band energies (12 atoms, 36 k-points, bands at 2 k-points): 2.5 min on 16 vCPUs (AMD EPYC).", "Our DFT code, r²SCAN DFPT Γ-point phonons, permittivity and Born charges with their ground state (12 atoms, 60 k-points, 5×5×5 k-mesh for the density and further k-points of its own for the field's response): 3.7 min on 16 vCPUs (AMD EPYC).", "pydefect, finite-size charge corrections, 27 runs: 1 to 4 s each on 4 vCPUs (AMD EPYC), summing to 63 s.", "Its runs, timed or not, include those on the perfect crystal, and the semilocal search for the defect's structures."]}}